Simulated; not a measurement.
{"formula": "GaOF", "space_group": "Pmmn", "property": "relaxed structure and formation energy", "method": {"name": "r²SCAN+rVV10", "program": "dft", "known_error": "On layered crystals in our tests, it missed measured formation enthalpies by 0.08 eV per atom and volumes by 1.9% on average; but in 131 F-rich crystals, r²SCAN+rVV10, mostly without a U, made every volume smaller than the measured one, by 6% on average. Its competing phases and elements may have used any of our builds. Put on one zero, their energies agreed within 0.13 meV per atom in nine of ten, but about one magnetic run in fifty ended in another state."}, "notes": ["A learned potential took the relaxation's first steps, and DFT finished it. No distortion of lower symmetry was looked for, except any that an order of spins or orbitals brings, so the crystal may be unstable against one.", "The hull is built from a list of measured and predicted phases of these elements, in the same method. Most of those were relaxed by a learned potential and then loosely by DFT, which in a few left the potential's cell as it was.", "The formation energy is relative to α-Ga, O₂ molecules and F₂ molecules.", "The gap in r²SCAN+rVV10 is typically 20 to 30% too narrow, by our tests."], "structure": {"origin_choice": 2, "cell": {"a": 2.99, "b": 3.767, "c": 5.652}, "sites": [["Ga", "2a", 0.25, 0.25, 0.1579], ["O", "2b", 0.25, 0.75, 0.0873], ["F", "2b", 0.25, 0.75, 0.6277]], "relaxed_in": "r²SCAN+rVV10", "before_relaxation": {"source": "a calculated one from the Open Quantum Materials Database", "space_group": "Pmmn", "origin_choice": 2, "cell": {"a": 3.048, "b": 3.833, "c": 5.79}, "sites": [["Ga", "2a", 0.25, 0.25, 0.1554], ["O", "2b", 0.25, 0.75, 0.0847], ["F", "2b", 0.25, 0.75, 0.6317]]}}, "values": {"formation_energy_eV_per_atom": -2.437, "energy_above_hull_meV_per_atom": 64, "cohesive_energy_eV_per_atom": 4.69, "band_gap_eV": 3.9, "gap_is_direct": true, "least_direct_gap_eV": 3.9, "density_g_per_cm3": 5.46, "volume_Å3_per_atom": 10.61, "magnetic_order": "none", "dimensions_of_bonding": 2, "is_polar": false, "nearest_neighbours_Å": {"Ga–F": 1.92, "Ga–O": 1.93}, "neighbours": {"Ga": "2 F at 1.92 Å and 4 O (2 at 1.93 and 2 at 2.04 Å) [GaF₂O₄ octahedron, angles 82 to 102°]", "O": "4 Ga (2 at 1.93 and 2 at 2.04 Å)", "F": "2 Ga at 1.92 Å (102° apart)"}, "shortest_distances_of_other_pairs_Å": {"Ga–Ga": 2.99}, "lowest_mixture_of_other_formulas": [{"formula": "Ga2O3", "space_group": "C2/m", "share_of_atoms": 0.556, "formation_energy_eV_per_atom": -2.147, "structure_is_from": "the Materials Project"}, {"formula": "GaF3", "space_group": "R-3c", "share_of_atoms": 0.444, "formation_energy_eV_per_atom": -2.944, "structure_is_from": "the Materials Project"}], "energy_above_that_mixture_meV_per_atom": 64}, "notes_on_the_results": {"notes": ["Through its 4 O and 2 F, Ga shares edges with 6 Ga, and corners with 2 Ga (Ga–O–Ga 156°).", "The strongest bonds, judged by their lengths, form layers, and the shortest contact between those is F–F at 2.80 Å.", "Another structure of this formula, one from OQMD in space group P4_12_12, lies 48 meV per atom below the crystal. That structure has a formation energy of −2.485 eV per atom and 10.8 Å³ per atom, and is listed with 12 atoms in its primitive cell. On its own mesh of k-points, that structure's gap is 3.7 eV in r²SCAN+rVV10.", "No moments survive from a start with parallel spins.", "The band gap is direct, at Γ."]}, "run_times": {"relaxation_and_ground_state": ["The learned potential PET-MAD, first guess at the structure, which DFT may not use (6 atoms): 13 s on 4 vCPUs (Intel Xeon).", "r²SCAN+rVV10 single point (6 atoms, 120 k-points, spin-polarised): 4 s on 4 vCPUs (AMD EPYC).", "r²SCAN+rVV10 relaxation (6 atoms, 120 k-points, 9 steps): 6 s on 4 vCPUs (AMD EPYC).", "r²SCAN+rVV10 relaxation (6 atoms, 600 k-points, 2 steps): 6 s on 16 vCPUs (AMD EPYC).", "r²SCAN+rVV10 single point with band energies, 2 runs (6 atoms, 144 k-points): 3 s (bands at 4 k-points) and 4 s (bands at 170 k-points) on 4 vCPUs (AMD EPYC).", "Together these used 3.6 vCPU-minutes."]}}